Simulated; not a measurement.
{"formula": "InPuF6", "space_group": "Fm-3m", "property": "relaxed structure and formation energy", "method": {"name": "r²SCAN", "program": "dft", "known_error": "On compounds of Pa to Cm in our tests, with or without rVV10, it missed over 50 measured formation enthalpies by 0.07 to 0.08 eV per atom and 147 volumes by 2.2% on average."}, "notes": ["A learned potential took the relaxation's first steps, and DFT finished it. No distortion of lower symmetry was looked for, except any that an order of spins or orbitals brings, so the crystal may be unstable against one.", "The hull is built from a list of measured and predicted phases of these elements, in the same method. Most of those were relaxed by a learned potential and then loosely by DFT, which in a few left the potential's cell as it was.", "In our tests the cohesive energies of Th to Cm missed by up to 1 eV per atom.", "The density takes Pu's mass number as 244.", "Our list of phases has no other structure of this formula, so none was compared.", "A partly filled 5f shell has several states in r²SCAN, and a calculation can end in one that is up to 0.1 eV per atom above the lowest, with another gap and another ranking of the magnetic orders.", "The moments on plutonium are the spins alone, without the orbital moment, which opposes the spin and is usually as large or larger. The real moments on plutonium, and their order, may be quite different, or they may vanish. With five 5f electrons plutonium's real moment is about 1 μB at most, and with six it is zero, so a larger spin here doesn't mean a larger real moment.", "Plutonium has no stable isotope, so this crystal is radioactive.", "r²SCAN can choose the wrong magnetic order, or give one to a crystal that really has none."], "caution": "Some of these results are doubtful; see the notes after them.", "values": {"formation_energy_eV_per_atom": -3.402, "energy_above_hull_meV_per_atom": 97, "cohesive_energy_eV_per_atom": 4.77, "band_gap_eV": 1.2, "gap_is_direct": true, "least_direct_gap_eV": 1.2, "density_g_per_cm3": 4.72, "volume_Å3_per_atom": 20.81, "magnetic_order": "ferromagnetic", "kind_of_order_is_decided_in_this_method": false, "net_moment_μB_per_formula_unit": 5.0, "dimensions_of_bonding": 3, "is_polar": false, "nearest_neighbours_Å": {"In–F": 2.08, "Pu–F": 2.29}, "neighbours": {"In": "6 F at 2.08 Å [InF₆ octahedron]", "Pu": "6 F at 2.29 Å [PuF₆ octahedron]", "F": "1 In at 2.08 Å and 1 Pu at 2.29 Å"}, "lowest_mixture_of_other_formulas": [{"formula": "InF3", "space_group": "R-3c", "share_of_atoms": 0.5, "formation_energy_eV_per_atom": -2.804, "structure_is_from": "the Materials Project"}, {"formula": "PuF3", "space_group": "P6_3cm", "share_of_atoms": 0.5, "formation_energy_eV_per_atom": -4.194, "structure_is_by_analogy": true}], "energy_above_that_mixture_meV_per_atom": 97}, "structure": {"cell": {"a": 8.732}, "sites": [["In", "4a", 0, 0, 0], ["Pu", "4b", 0.5, 0.5, 0.5], ["F", "24e", 0.2377, 0, 0]], "relaxed_in": "r²SCAN", "before_relaxation": {"source": "a calculated one from the Alexandria database", "space_group": "Fm-3m", "cell": {"a": 8.786}, "sites": [["In", "4a", 0, 0, 0], ["Pu", "4b", 0.5, 0.5, 0.5], ["F", "24e", 0.2407, 0, 0]]}}, "notes_on_the_results": {"notes": ["Opposed spins lay about as low or lower in the rougher runs, and that order may not have been relaxed in the structure by which parallel spins then gained, so the kind of order isn't decided.", "Through its 6 F, In shares corners with 6 Pu. Through its 6 F, Pu shares corners with 6 In.", "The formation energy is relative to tetragonal In, distorted δ-Pu (not its usual form, antiferromagnetic in r²SCAN, unlike the real metal) and F₂ molecules.", "A distortion to a lower symmetry strains the crystal by up to 0.4% and shifts atoms by up to 0.02 Å, which is averaged out in the structure that is given. Before that averaging, Pu has 6 F (4 at 2.28 and 2 at 2.32 Å).", "The band gap is direct, at a point near k = (0.5, 0.5, 0). Both edges of the gap belong to the majority spin. The valence bands are as high at W, to within 0.01 eV. r²SCAN puts the filled 5f levels of plutonium too high and the empty ones too low, so the real gap may be much wider than r²SCAN's, as it was by 1.5 to 2 eV in our tests of three dioxides. Here k is in the reciprocal axes of the conventional cell.", "Its bands and formation energy have no values with spin–orbit coupling, since the further runs for that didn't find the crystal's gap again, even without the coupling. In r²SCAN their gaps are 1.06 eV with it and none without it, on their own k-mesh."]}, "run_times": {"relaxation_and_ground_state": ["The learned potential PET-OMat, first guess at the structure, which DFT may not use (8 atoms): 8 s on 4 vCPUs (Intel Xeon).", "r²SCAN single point, 19 runs (spin-polarised): from 10 s (8 atoms, 4×4×4 k-mesh, light settings) to 2.1 min (16 atoms, 32 k-points, light settings) on 4 vCPUs (Intel Xeon), summing to 12 min.", "r²SCAN single point, 5 runs (spin-polarised): from 37 s (16 atoms, 256 k-points) to 3.7 min (32 atoms, 64 k-points, light settings) on 16 vCPUs, summing to 8.5 min.", "r²SCAN relaxation, 2 runs (8 atoms, spin-polarised): 34 s (6×6×6 k-mesh, 4 steps) and 71 s (75 k-points, 9 steps) on 4 vCPUs (Intel Xeon).", "r²SCAN relaxation, 9 runs (spin-polarised): from 49 s (16 atoms, 64 k-points, 4 steps) to 9.3 min (16 atoms, 108 k-points, 9 steps) on 16 vCPUs, summing to 32 min.", "r²SCAN single point with band energies, 6 runs (8 atoms, 75 k-points, spin-polarised): from 27 s (bands at 15 k-points) to 48 s (bands at 61 k-points) on 4 vCPUs (Intel Xeon), summing to 3.7 min.", "r²SCAN+SOC single point with band energies (8 atoms, 75 k-points, bands at 15 k-points): 2.8 min on 4 vCPUs (Intel Xeon).", "r²SCAN+SOC single point with band energies (8 atoms, 75 k-points, with a search for the band edges over many further k-points): 43 s on 16 vCPUs (AMD EPYC).", "Together these used 12 vCPU-hours."]}}